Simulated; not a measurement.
{"formula": "LiAg2Bi3Se6", "space_group": "C2/m", "property": "relaxed structure and formation energy", "method": {"name": "r²SCAN+rVV10", "program": "dft"}, "notes": ["A learned potential took the relaxation's first steps, and DFT finished it. No distortion of lower symmetry was looked for, except any that an order of spins or orbitals brings, so the crystal may be unstable against one.", "The values with spin–orbit coupling rest on a further run, with no atom moved. All the others leave it out. In our tests on four compounds of Pb, formation energies lay 0.12 eV per atom below measured enthalpies on average without the coupling, and 0.03 below with it.", "The hull is built from a list of measured and predicted phases of these elements, in the same method. Most of those were relaxed by a learned potential and then loosely by DFT, which in a few left the potential's cell as it was.", "In our tests the cohesive energies of 22 transition metals missed by 0.4 eV per atom on average, and a compound carries its elements' errors in proportion.", "Without spin–orbit coupling, which lowers free atoms of Tl, Pb, Bi and Po, the cohesive energy is too high.", "A label such as Bi1 counts that element's sites, in the structure's order.", "The formation energy is relative to bcc Li, fcc Ag, rhombohedral Bi and trigonal Se.", "Our list of phases has no other structure of this formula, so none was compared.", "r²SCAN+rVV10 puts Cu's and Ag's filled d levels too high, so such a compound's gap is typically 0.6 to 1.1 eV too narrow, and can close.", "With spin–orbit coupling a gap in r²SCAN+rVV10 is usually too narrow, so it needn't be nearer the real one than the gap without."], "caution": "Some of these results are doubtful; see the notes after them.", "structure": {"cell": {"a": 17.748, "b": 4.13, "c": 8.099, "beta": 101.52}, "sites": [["Li", "2a", 0, 0, 0], ["Ag", "4i", 0.3337, 0, 0.6711], ["Bi", "2c", 0, 0, 0.5], ["Bi", "4i", 0.3334, 0, 0.1687], ["Se", "4i", 0.1612, 0, 0.0859], ["Se", "4i", 0.1694, 0, 0.5709], ["Se", "4i", 0.5003, 0, 0.2409]], "relaxed_in": "r²SCAN+rVV10", "before_relaxation": {"source": "a calculated one from the Alexandria database", "space_group": "C2/m", "cell": {"a": 17.97, "b": 4.175, "c": 8.188, "beta": 101.69}, "sites": [["Li", "2a", 0, 0, 0], ["Ag", "4i", 0.3339, 0, 0.6718], ["Bi", "2c", 0, 0, 0.5], ["Bi", "4i", 0.3335, 0, 0.169], ["Se", "4i", 0.1615, 0, 0.0855], ["Se", "4i", 0.1692, 0, 0.5711], ["Se", "4i", 0.4999, 0, 0.2415]]}}, "values": {"formation_energy_eV_per_atom": -0.494, "energy_above_hull_meV_per_atom": 2, "cohesive_energy_eV_per_atom": 3.15, "band_gap_eV": 0.62, "gap_is_direct": false, "least_direct_gap_eV": 1.18, "density_g_per_cm3": 7.56, "volume_Å3_per_atom": 24.24, "magnetic_order": "none", "formation_energy_with_spin_orbit_eV_per_atom": -0.429, "band_gap_with_spin_orbit_eV": 0.27, "least_direct_gap_with_spin_orbit_eV": 0.78, "dimensions_of_bonding": 3, "is_polar": false, "nearest_neighbours_Å": {"Li–Se": 2.81, "Ag–Se": 2.84, "Bi–Se": 2.9}, "neighbours": {"Li": "6 Se (2 at 2.81 and 4 at 2.84 Å) [LiSe₆ octahedron, angles 87 to 93°]", "Ag": "6 Se (4 at 2.84, 1 at 2.87 and 1 at 2.89 Å) [AgSe₆ octahedron, angles 86 to 95°]", "Bi1 and Bi2": "6 Se at 2.90 to 3.00 Å [BiSe₆ octahedron]", "Se1": "1 Li at 2.81 Å, 2 Ag at 2.84 Å and 3 Bi (2 at 2.93 and 1 at 3.00 Å)", "Se2": "3 Ag (2 at 2.84 and 1 at 2.87 Å) and 3 Bi (1 at 2.95 and 2 at 2.96 Å)", "Se3": "2 Li at 2.84 Å, 1 Ag at 2.89 Å and 3 Bi (1 at 2.90 and 2 at 2.94 Å)"}, "lowest_mixture_of_other_formulas": [{"formula": "AgBiSe2", "space_group": "R-3m", "share_of_atoms": 0.667, "formation_energy_eV_per_atom": -0.33, "structure_is_from": "the Materials Project"}, {"formula": "LiBiSe2", "space_group": "R-3m", "share_of_atoms": 0.333, "formation_energy_eV_per_atom": -0.828, "structure_is_by_analogy": true}], "energy_above_that_mixture_meV_per_atom": 2}, "notes_on_the_results": {"notes": ["With a gap as narrow as this crystal's, r²SCAN+rVV10 can put the wrong valley lowest, as it does in Ge.", "Through its 6 Se, Li shares edges with 2 Li, 4 Ag and 6 Bi, and corners with 6 Bi. Through its 6 Se, Ag shares edges with 2 Li, 4 Ag and 6 Bi, and corners with 6 Bi. Through its 6 Se, Bi1 shares edges with 2 Li, 4 Ag and 6 Bi, and corners with 4 Li and 2 Ag. Through its 6 Se, Bi2 shares edges with 2 Li, 4 Ag and 6 Bi, and corners with 1 Li and 5 Ag.", "The relaxed crystal is itself among the listed phases, one from Alexandria.", "No moments survive from a start with parallel spins.", "The band gap is indirect, from a point near k = (1, 0.2, −0.4) to the zone-boundary point k = (1, 0, −0.5). The least direct gap lies at the zone-boundary point k = (1, 0, −0.5). Here k is in the reciprocal axes of the conventional cell."], "on_the_method": {"known_error": "On compounds with a large volume per atom in our tests, it missed measured formation enthalpies by 0.06 eV per atom and volumes by 1.7% on average. Its competing phases and elements may have used any of our builds. Put on one zero, their energies agreed within 0.13 meV per atom in nine of ten, but about one magnetic run in fifty ended in another state."}}, "run_times": {"relaxation_and_ground_state": ["The learned potential PET-MAD, first guess at the structure, which DFT may not use (12 atoms): 15 s on 4 vCPUs (AMD EPYC).", "r²SCAN+rVV10 single point, 2 runs (12 atoms, 36 k-points): 9 s and 13 s (spin-polarised) on 4 vCPUs.", "r²SCAN+rVV10 single point, 2 runs (12 atoms): 13 s (192 k-points) and 18 s (162 k-points) on 16 vCPUs (Intel Xeon).", "r²SCAN+rVV10 relaxation (12 atoms, 80 k-points, 6 steps): 14 s on 16 vCPUs (Intel Xeon).", "r²SCAN+rVV10 single point with band energies, 2 runs (12 atoms, 96 k-points): 21 s (bands at 61 k-points) and 22 s (bands at 157 k-points) on 16 vCPUs (Intel Xeon).", "r²SCAN+rVV10+SOC single point with band energies, 2 runs (12 atoms, 36 k-points): 19 s (with a search for the band edges over many further k-points) and 20 s (bands at 11 k-points) on 16 vCPUs (Intel Xeon).", "Together these used 36 vCPU-minutes."]}}